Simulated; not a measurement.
{"material": "amorphous Hf₅₈Si₄₂ oxide", "family": "amorphous high-κ oxides", "design": {"base": "Hf", "second": "Si", "second_percent": 42, "third": null, "third_percent": 0, "fourth": null, "fourth_percent": 0, "nitrogen": 0}, "nominal_atomic_percent": {"Hf": 19.33, "O": 66.67, "Si": 14.0}, "method": "One cell of this glass, which learned potentials quenched from the melt and DFT then relaxed. One cell's values scatter about the glass's. Springs kept the hot anions from pairing. So fast a quench leaves more disorder than a real glass has, and the composition may really crystallise or unmix. VASP then calculated the cells in r²SCAN+rVV10 at one k-point, without spin. A cell counts as relaxed if no force is over 0.15 eV/Å. A learned potential proposes how the ions follow a strain or a field, and directions in which it slides are pinned. That can leave one cell's modulus a fifth too high. The moduli are Voigt's averages, an upper bound. Neighbours are counted within 1.32 times the cation's usual distance to its three nearest anions, and their means are over the cations. The mean bond length averages each kind of bond's median. The formation energy is from the elements' crystals and molecules, whose runs had their own cutoff and k-meshes, with no correction. The electrons' responses are plain r²SCAN's. The spectrum is of independent electrons on a finer mesh, with the empty bands raised by HSE06's shift. Tauc's line is fitted where α is 30,000 to 200,000 per cm, and no gap is given where it ends well below the cells' lowest transitions. The index is at 633 nm, from ε∞ in a finite field, with that spectrum's dispersion.", "check_against_measurements": {"summary": "Against measurements on dense films and bulk glasses of oxides and oxynitrides, this method's mean error, and its root-mean-square error in a change, were: density 1% low and 5% (45 cases); Young's modulus 18% low and 21% (29 cases); index 1% high and 3% (34 cases); dielectric constant κ 3% low and 37% (76 cases); Tauc gap 13% low and 23% (31 cases, and 1 with no value). Over amorphous materials of all sorts, they were 1% high and 2% for 50 bond lengths, and 1% high and 13% for 53 coordination numbers. No formation energy or thermal conductivity was compared.", "properties": {"density": {"bar": "met", "least_change_taken_as_resolved": "12%"}, "Young's modulus": {"bar": "missed, with an error in a change of 21% (23% among films), against a bar of 11% and 64% for predicting no change", "least_change_taken_as_resolved": "26%"}, "refractive index": {"bar": "missed, with an error in a change of 4.1% among films, against a bar of 3.5% and 19% for predicting no change", "least_change_taken_as_resolved": "7%"}, "dielectric constant κ": {"bar": "missed, with an error in a change of 37% (45% among films), against a bar of 15% and 90% for predicting no change", "least_change_taken_as_resolved": "57%"}, "Tauc gap": {"bar": "missed, with an error in a change of 23%, against a bar of 9% and 39% for predicting no change", "least_change_taken_as_resolved": "26%"}, "mean bond length": {"bar": "missed, with an error in a change of 2.7% among films, against a bar of 2% and 22% for predicting no change", "least_change_taken_as_resolved": "4%"}, "mean coordination number": {"bar": "missed, with an error in a change of 13% (15% among films), against a bar of 10% and 69% for predicting no change", "least_change_taken_as_resolved": "17%"}}}, "atoms_in_the_cell": {"Hf": 19, "O": 66, "Si": 14}, "density_g_per_cm3": 6.044, "youngs_modulus_gpa": 100.399, "mean_coordination": 5.212, "mean_bond_length_angstrom": 1.941, "formation_energy_ev_per_atom": -3.372, "static_dielectric_constant": 9.974, "refractive_index": 1.8, "tauc_gap_ev": 5.968, "bulk_modulus_gpa": 71.413, "shear_modulus_gpa": 39.662, "electronic_dielectric_constant": 3.171, "hse06_gap_between_levels_at_gamma_ev": 5.991, "failures": [], "structure_from_the_learned_potential": {"cubic_cell_side_angstrom": 11.027, "positions_angstrom": {"Hf": [[8.105, 2.983, 8.05], [9.148, 5.592, 5.034], [7.166, 0.734, 5.705], [10.372, 10.788, 6.303], [8.016, 5.613, 1.248], [10.263, 7.728, 10.755], [0.511, 7.32, 7.577], [2.688, 5.034, 6.152], [6.04, 4.579, 6.386], [2.74, 0.424, 0.007], [6.512, 1.358, 0.0], [10.347, 4.492, 9.918], [10.22, 2.167, 4.137], [6.736, 8.296, 10.559], [7.354, 8.514, 6.647], [7.639, 8.216, 3.332], [8.137, 10.603, 8.725], [4.73, 9.509, 4.799], [4.322, 2.06, 4.551]], "O": [[0.198, 8.54, 1.265], [0.087, 3.122, 0.147], [4.351, 5.906, 6.95], [5.392, 7.71, 4.042], [7.543, 1.577, 1.625], [4.581, 10.106, 2.92], [6.371, 2.054, 3.907], [6.539, 6.732, 2.192], [8.375, 7.664, 0.417], [6.0, 5.226, 4.464], [4.212, 3.568, 5.879], [0.601, 1.779, 2.865], [2.726, 7.174, 10.496], [1.616, 4.743, 10.219], [7.703, 1.498, 9.419], [9.131, 9.436, 7.047], [2.133, 6.155, 8.186], [0.564, 10.33, 3.514], [2.825, 9.097, 4.78], [5.689, 3.121, 10.683], [10.539, 6.421, 9.129], [6.77, 10.491, 7.246], [6.589, 6.635, 7.283], [6.651, 2.498, 6.572], [0.896, 0.063, 10.54], [10.546, 3.906, 5.279], [3.191, 9.84, 9.805], [6.279, 4.192, 8.436], [0.606, 8.685, 9.2], [9.958, 5.746, 0.466], [4.163, 5.06, 9.693], [6.965, 4.079, 1.926], [5.087, 0.391, 5.429], [8.705, 3.205, 3.49], [10.2, 3.389, 7.951], [5.079, 8.551, 6.657], [6.801, 10.346, 10.28], [2.633, 0.992, 4.312], [0.595, 9.065, 6.19], [3.983, 3.105, 2.904], [9.64, 9.805, 10.036], [4.867, 0.253, 0.661], [4.097, 5.743, 2.614], [1.569, 3.707, 7.048], [7.546, 8.481, 8.783], [4.736, 8.635, 0.461], [8.086, 7.357, 5.17], [8.747, 1.072, 7.188], [2.023, 4.329, 1.674], [0.19, 1.679, 5.967], [8.088, 4.54, 6.357], [1.876, 6.939, 5.909], [6.514, 5.841, 10.653], [6.754, 9.36, 1.667], [6.987, 9.649, 4.792], [8.826, 6.186, 3.057], [2.676, 2.384, 10.936], [8.501, 4.0, 9.818], [2.332, 4.722, 4.251], [9.122, 0.598, 4.739], [10.32, 6.435, 6.352], [2.368, 0.038, 1.83], [4.832, 7.748, 9.112], [0.638, 7.824, 3.764], [9.376, 9.061, 3.068], [11.024, 0.071, 8.136]], "Si": [[0.127, 3.179, 6.648], [7.318, 2.743, 2.749], [3.112, 4.456, 2.858], [1.63, 3.518, 0.342], [5.098, 7.216, 7.544], [5.241, 9.903, 1.515], [5.451, 6.251, 3.335], [5.727, 4.57, 9.939], [1.619, 0.534, 3.147], [10.953, 8.948, 2.811], [2.728, 5.769, 9.646], [3.722, 8.409, 10.187], [0.107, 10.232, 9.473], [1.511, 8.272, 5.051]]}}, "structure_relaxed_by_dft": {"cubic_cell_side_angstrom": 10.997, "positions_angstrom": {"Hf": [[8.069, 2.983, 8.029], [9.107, 5.561, 4.998], [7.15, 0.724, 5.688], [10.348, 10.754, 6.271], [8.002, 5.587, 1.213], [10.244, 7.7, 10.728], [0.497, 7.302, 7.547], [2.678, 5.016, 6.137], [6.018, 4.558, 6.366], [2.747, 0.43, 0.001], [6.516, 1.344, 10.996], [10.306, 4.478, 9.883], [10.196, 2.161, 4.113], [6.719, 8.268, 10.539], [7.348, 8.481, 6.638], [7.626, 8.183, 3.311], [8.14, 10.577, 8.702], [4.733, 9.493, 4.801], [4.315, 2.052, 4.541]], "O": [[0.215, 8.543, 1.25], [0.058, 3.098, 0.149], [4.338, 5.886, 6.928], [5.385, 7.695, 4.018], [7.544, 1.567, 1.631], [4.591, 10.121, 2.928], [6.359, 2.055, 3.904], [6.528, 6.712, 2.163], [8.357, 7.634, 0.428], [6.005, 5.213, 4.441], [4.193, 3.562, 5.864], [0.625, 1.804, 2.843], [2.706, 7.146, 10.489], [1.586, 4.719, 10.178], [7.701, 1.492, 9.394], [9.119, 9.393, 7.022], [2.125, 6.149, 8.161], [0.553, 10.327, 3.516], [2.826, 9.082, 4.752], [5.676, 3.1, 10.658], [10.494, 6.403, 9.088], [6.762, 10.45, 7.24], [6.578, 6.609, 7.274], [6.621, 2.494, 6.555], [0.892, 0.074, 10.525], [10.52, 3.892, 5.264], [3.186, 9.816, 9.773], [6.254, 4.18, 8.412], [0.615, 8.664, 9.173], [9.95, 5.731, 0.465], [4.136, 5.036, 9.673], [6.928, 4.068, 1.916], [5.079, 0.398, 5.438], [8.679, 3.228, 3.497], [10.158, 3.381, 7.931], [5.064, 8.524, 6.649], [6.796, 10.319, 10.258], [2.63, 0.987, 4.312], [0.6, 9.046, 6.17], [3.969, 3.086, 2.888], [9.607, 9.748, 10.034], [4.856, 0.262, 0.651], [4.083, 5.726, 2.597], [1.564, 3.694, 7.05], [7.54, 8.45, 8.767], [4.714, 8.616, 0.479], [8.056, 7.32, 5.147], [8.713, 1.073, 7.143], [2.005, 4.322, 1.659], [0.187, 1.668, 5.948], [8.069, 4.519, 6.351], [1.879, 6.922, 5.893], [6.482, 5.83, 10.621], [6.742, 9.34, 1.664], [6.968, 9.62, 4.789], [8.803, 6.17, 3.027], [2.665, 2.384, 10.89], [8.45, 4.003, 9.814], [2.316, 4.707, 4.238], [9.099, 0.594, 4.711], [10.297, 6.407, 6.307], [2.374, 0.021, 1.824], [4.816, 7.721, 9.102], [0.644, 7.809, 3.744], [9.356, 9.042, 3.063], [10.912, 0.075, 8.139]], "Si": [[0.125, 3.168, 6.634], [7.3, 2.744, 2.745], [3.096, 4.44, 2.842], [1.602, 3.498, 0.339], [5.085, 7.189, 7.536], [5.231, 9.889, 1.518], [5.441, 6.235, 3.308], [5.701, 4.55, 9.915], [1.625, 0.541, 3.134], [10.93, 8.939, 2.796], [2.704, 5.748, 9.623], [3.703, 8.382, 10.174], [0.1, 10.202, 9.47], [1.518, 8.251, 5.031]]}}, "run_times": ["melt and quench on the learned potential PET-MAD-S 1.6 (with VASP's single points, to correct its pressure), 6 runs (99 to 102 atoms): 7,219 to 8,177 s each on 4 vCPUs (AMD EPYC).", "r²SCAN+rVV10 relaxation in VASP, 6 runs (99 to 102 atoms): 384 to 1,241 s each on 16 vCPUs (AMD EPYC).", "r²SCAN response to a field in VASP, 4 runs (99 to 102 atoms): 1,380 to 2,204 s each on 16 vCPUs (AMD EPYC).", "r²SCAN+rVV10 force constants in VASP, 4 runs (99 to 102 atoms): 424 to 633 s each on 16 vCPUs (AMD EPYC, Intel Xeon).", "r²SCAN+rVV10 elastic constants in VASP, 5 runs (99 to 102 atoms): 773 to 1,359 s each on 16 vCPUs (AMD EPYC).", "HSE06 levels in VASP, 4 runs (99 to 102 atoms): 130 to 194 s each on 16 vCPUs (AMD EPYC, Intel Xeon).", "r²SCAN optical spectrum in VASP, 4 runs (99 to 102 atoms): 411 to 626 s each on 16 vCPUs (AMD EPYC, Intel Xeon).", "r²SCAN+rVV10 elastic constants in VASP, with no result: 1,247 s on 16 vCPUs (AMD EPYC)."]}